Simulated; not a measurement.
{"material": "amorphous Si₈₉Ge₁₁ oxide", "family": "silicate glasses and oxynitrides", "design": {"base": "Si", "second": "Ge", "second_percent": 11, "third": null, "third_percent": 0, "fourth": null, "fourth_percent": 0, "nitrogen": 0}, "nominal_atomic_percent": {"Ge": 3.67, "O": 66.67, "Si": 29.67}, "method": "One cell of this glass, which learned potentials quenched from the melt and DFT then relaxed. One cell's values scatter about the glass's. Springs kept the hot anions from pairing. So fast a quench leaves more disorder than a real glass has, and the composition may really crystallise or unmix. VASP then calculated the cells in r²SCAN+rVV10 at one k-point, without spin. A cell counts as relaxed if no force is over 0.15 eV/Å. A learned potential proposes how the ions follow a strain or a field, and directions in which it slides are pinned. That can leave one cell's modulus a fifth too high. The moduli are Voigt's averages, an upper bound. Neighbours are counted within 1.32 times the cation's usual distance to its three nearest anions, and their means are over the cations. The mean bond length averages each kind of bond's median. The formation energy is from the elements' crystals and molecules, whose runs had their own cutoff and k-meshes, with no correction. The electrons' responses are plain r²SCAN's. The spectrum is of independent electrons on a finer mesh, with the empty bands raised by HSE06's shift. Tauc's line is fitted where α is 30,000 to 100,000 per cm, and no gap is given where it ends well below the cells' lowest transitions. The index is at 633 nm, from ε∞ in a finite field, with that spectrum's dispersion.", "check_against_measurements": {"summary": "Against measurements on dense films and bulk glasses of oxides and oxynitrides, this method's mean error, and its root-mean-square error in a change, were: density 1% low and 5% (45 cases); Young's modulus 18% low and 21% (29 cases); index 1% high and 3% (34 cases); dielectric constant κ 3% low and 37% (76 cases); Tauc gap 13% low and 23% (31 cases, and 1 with no value). Over amorphous materials of all sorts, they were 1% high and 2% for 50 bond lengths, and 1% high and 13% for 53 coordination numbers. No formation energy or thermal conductivity was compared.", "properties": {"density": {"bar": "met", "least_change_taken_as_resolved": "12%"}, "Young's modulus": {"bar": "missed, with an error in a change of 21% (23% among films), against a bar of 11% and 64% for predicting no change", "least_change_taken_as_resolved": "26%"}, "refractive index": {"bar": "missed, with an error in a change of 4.1% among films, against a bar of 3.5% and 19% for predicting no change", "least_change_taken_as_resolved": "7%"}, "dielectric constant κ": {"bar": "missed, with an error in a change of 37% (45% among films), against a bar of 15% and 90% for predicting no change", "least_change_taken_as_resolved": "57%"}, "Tauc gap": {"bar": "missed, with an error in a change of 23%, against a bar of 9% and 39% for predicting no change", "least_change_taken_as_resolved": "26%"}, "mean bond length": {"bar": "missed, with an error in a change of 2.7% among films, against a bar of 2% and 22% for predicting no change", "least_change_taken_as_resolved": "4%"}, "mean coordination number": {"bar": "missed, with an error in a change of 13% (15% among films), against a bar of 10% and 69% for predicting no change", "least_change_taken_as_resolved": "17%"}}}, "atoms_in_the_cell": {"Ge": 4, "O": 68, "Si": 30}, "density_g_per_cm3": 2.466, "youngs_modulus_gpa": 68.63, "mean_coordination": 4.0, "mean_bond_length_angstrom": 1.636, "formation_energy_ev_per_atom": -2.832, "static_dielectric_constant": 4.027, "refractive_index": 1.492, "tauc_gap_ev": 6.779, "bulk_modulus_gpa": 34.725, "shear_modulus_gpa": 29.314, "electronic_dielectric_constant": 2.202, "hse06_gap_between_levels_at_gamma_ev": 6.87, "failures": [], "structure_from_the_learned_potential": {"cubic_cell_side_angstrom": 11.476, "positions_angstrom": {"Ge": [[3.197, 8.588, 3.633], [4.932, 11.317, 0.1], [7.033, 5.826, 5.761], [10.533, 4.203, 0.431]], "O": [[2.006, 0.986, 4.192], [6.204, 7.418, 1.824], [8.283, 9.05, 8.175], [4.365, 5.41, 9.821], [10.741, 10.15, 10.619], [5.845, 1.757, 6.387], [1.619, 3.159, 5.559], [0.519, 3.599, 1.155], [3.211, 11.421, 0.04], [8.193, 2.943, 6.409], [7.181, 9.741, 2.377], [6.387, 2.872, 8.542], [9.337, 8.235, 0.263], [4.898, 8.006, 9.002], [8.621, 5.303, 5.28], [5.844, 10.153, 7.849], [10.629, 10.245, 5.868], [11.152, 1.341, 6.121], [0.534, 5.515, 8.314], [7.357, 6.862, 7.125], [9.968, 1.072, 10.149], [7.937, 0.704, 2.141], [1.217, 0.294, 9.957], [3.622, 6.377, 7.359], [5.363, 9.648, 0.479], [7.876, 0.207, 8.715], [9.736, 10.358, 1.619], [6.016, 0.938, 3.927], [6.094, 4.47, 6.372], [10.608, 3.799, 5.733], [1.255, 7.52, 6.813], [10.072, 7.122, 7.427], [1.602, 11.128, 6.481], [3.158, 7.35, 4.885], [4.735, 9.194, 3.097], [1.799, 9.353, 10.836], [8.854, 3.243, 3.756], [3.58, 8.938, 6.937], [7.956, 10.848, 6.332], [2.272, 9.882, 4.297], [5.327, 0.843, 1.44], [1.076, 6.993, 0.148], [11.214, 7.71, 2.224], [7.461, 1.923, 10.668], [10.939, 4.053, 10.21], [1.533, 5.689, 2.351], [8.759, 8.485, 5.626], [5.45, 0.581, 10.06], [9.174, 3.337, 1.112], [10.055, 5.826, 0.845], [10.98, 11.143, 8.176], [8.984, 10.673, 4.01], [3.474, 10.347, 9.107], [4.75, 3.011, 10.566], [7.58, 5.167, 2.302], [6.512, 6.633, 4.291], [2.191, 3.892, 9.704], [8.701, 7.368, 2.688], [2.388, 8.124, 2.175], [3.072, 4.37, 0.599], [8.235, 10.74, 11.054], [2.55, 7.182, 9.556], [0.449, 2.988, 7.966], [2.357, 3.31, 2.939], [4.049, 2.548, 4.698], [4.059, 0.034, 5.506], [6.729, 2.89, 2.208], [0.171, 7.946, 9.252]], "Si": [[3.58, 4.157, 10.539], [4.469, 9.395, 8.23], [0.248, 2.831, 6.365], [11.119, 11.454, 9.735], [5.831, 9.001, 1.911], [8.144, 3.662, 2.338], [0.007, 11.337, 6.668], [9.079, 10.064, 5.457], [7.248, 6.643, 2.818], [6.48, 1.328, 2.435], [8.658, 7.848, 7.125], [8.455, 10.714, 2.529], [5.985, 2.141, 9.941], [6.65, 3.028, 6.948], [2.426, 10.731, 10.297], [1.185, 7.146, 1.76], [7.446, 10.421, 7.808], [1.892, 4.241, 1.724], [9.499, 9.835, 0.107], [4.996, 1.301, 5.115], [0.677, 4.116, 9.112], [0.138, 7.025, 7.91], [9.071, 3.756, 5.286], [8.378, 0.659, 10.187], [2.502, 11.225, 5.131], [3.937, 6.69, 8.939], [9.813, 7.276, 1.509], [1.366, 7.902, 10.334], [2.861, 7.539, 6.478], [2.475, 2.536, 4.33]]}}, "structure_relaxed_by_dft": {"cubic_cell_side_angstrom": 11.436, "positions_angstrom": {"Ge": [[3.199, 8.548, 3.609], [4.908, 11.275, 0.102], [6.99, 5.809, 5.749], [10.491, 4.18, 0.43]], "O": [[2.012, 0.967, 4.178], [6.178, 7.386, 1.808], [8.261, 9.044, 8.151], [4.361, 5.389, 9.795], [10.688, 10.11, 10.554], [5.836, 1.724, 6.392], [1.636, 3.143, 5.552], [0.524, 3.572, 1.136], [3.186, 11.398, 0.055], [8.174, 2.938, 6.404], [7.168, 9.716, 2.346], [6.371, 2.874, 8.532], [9.287, 8.193, 0.252], [4.905, 7.982, 8.965], [8.582, 5.298, 5.264], [5.824, 10.141, 7.807], [10.598, 10.186, 5.842], [11.115, 1.334, 6.064], [0.522, 5.488, 8.266], [7.312, 6.845, 7.116], [9.929, 1.088, 10.14], [7.923, 0.72, 2.105], [1.207, 0.308, 9.92], [3.628, 6.34, 7.326], [5.335, 9.603, 0.462], [7.844, 0.241, 8.694], [9.72, 10.319, 1.597], [6.034, 0.901, 3.929], [6.06, 4.442, 6.35], [10.584, 3.806, 5.719], [1.254, 7.489, 6.771], [10.028, 7.103, 7.379], [1.599, 11.077, 6.469], [3.166, 7.306, 4.855], [4.733, 9.179, 3.091], [1.781, 9.324, 10.812], [8.826, 3.223, 3.754], [3.57, 8.906, 6.906], [7.945, 10.844, 6.31], [2.253, 9.823, 4.279], [5.301, 0.828, 1.452], [1.073, 6.948, 0.134], [11.18, 7.712, 2.204], [7.418, 1.928, 10.671], [10.885, 4.042, 10.165], [1.496, 5.665, 2.358], [8.688, 8.465, 5.596], [5.434, 0.569, 10.021], [9.136, 3.31, 1.111], [10.023, 5.799, 0.862], [10.922, 11.136, 8.138], [8.956, 10.664, 3.988], [3.464, 10.312, 9.086], [4.704, 2.981, 10.536], [7.565, 5.153, 2.309], [6.47, 6.623, 4.283], [2.174, 3.888, 9.677], [8.671, 7.358, 2.695], [2.408, 8.081, 2.141], [3.064, 4.385, 0.61], [8.187, 10.701, 11.017], [2.553, 7.171, 9.505], [0.448, 2.951, 7.944], [2.354, 3.29, 2.933], [4.063, 2.512, 4.681], [4.059, 11.433, 5.489], [6.683, 2.89, 2.228], [0.169, 7.921, 9.206]], "Si": [[3.56, 4.149, 10.513], [4.46, 9.369, 8.198], [0.255, 2.819, 6.339], [11.07, 11.43, 9.698], [5.818, 8.971, 1.894], [8.111, 3.644, 2.339], [0.003, 11.296, 6.633], [9.045, 10.037, 5.427], [7.218, 6.626, 2.816], [6.462, 1.321, 2.434], [8.613, 7.832, 7.102], [8.441, 10.69, 2.504], [5.954, 2.135, 9.918], [6.63, 3.01, 6.937], [2.408, 10.701, 10.27], [1.18, 7.121, 1.745], [7.423, 10.416, 7.782], [1.883, 4.226, 1.727], [9.457, 9.791, 0.091], [5.003, 1.263, 5.109], [0.666, 4.097, 9.074], [0.132, 7.0, 7.863], [9.045, 3.752, 5.277], [8.34, 0.674, 10.174], [2.498, 11.163, 5.116], [3.943, 6.666, 8.904], [9.775, 7.255, 1.51], [1.363, 7.874, 10.289], [2.86, 7.499, 6.446], [2.486, 2.516, 4.318]]}}, "run_times": ["melt and quench on the learned potential PET-MAD-S 1.6 (with VASP's single points, to correct its pressure), 6 runs (99 to 102 atoms): 4,852 to 7,692 s each on 4 vCPUs (AMD EPYC).", "r²SCAN+rVV10 relaxation in VASP, 6 runs (99 to 102 atoms): 429 to 1,337 s each on 16 vCPUs (AMD EPYC, Intel Xeon).", "r²SCAN response to a field in VASP, 4 runs (99 to 102 atoms): 747 to 2,047 s each on 16 vCPUs (AMD EPYC, Intel Xeon).", "r²SCAN+rVV10 force constants in VASP, 4 runs (99 to 102 atoms): 870 to 1,333 s each on 16 vCPUs (AMD EPYC, Intel Xeon).", "r²SCAN+rVV10 elastic constants in VASP, 6 runs (99 to 102 atoms): 1,480 to 2,246 s each on 16 vCPUs (AMD EPYC, Intel Xeon).", "HSE06 levels in VASP, 4 runs (99 to 102 atoms): 151 to 197 s each on 16 vCPUs (AMD EPYC, Intel Xeon).", "r²SCAN optical spectrum in VASP, 4 runs (99 to 102 atoms): 364 to 738 s each on 16 vCPUs (AMD EPYC, Intel Xeon).", "r²SCAN response to a field in VASP (again, by damped steps, as the Born charges had missed their sum rule), 2 runs (99 to 102 atoms): 1,596 to 3,075 s each on 16 vCPUs (AMD EPYC)."]}